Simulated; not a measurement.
{"formula": "YSnF7", "space_group": "P2_1/c", "property": "point defect", "of": {"defect": "F vacancy", "site": ["F", "4e", 0.479, 0.2268, 0.3605]}, "method": {"name": "DD-RSH-CAM supercell at one k-point, with the atoms held where r²SCAN left them after a search in PBEsol, and corrected for its size", "program": "VASP 6.6.1, with our DFT code for the band gap and the permittivities, and pydefect 0.10.1 for the correction", "known_error": "Seven anion vacancies' levels were 0.2 eV from measured ones on average."}, "notes": ["VASP then ran DD-RSH-CAM on three of the defect's structures and on the perfect cell, with the atoms held. Those are the states that were stable in r²SCAN or might become so, and the hybrid hasn't tested any other charge. The valence-band top is the perfect cell's highest level, moved by r²SCAN's step from its k-point to the true top, and the gap of 12.0 eV is DD-RSH-CAM's by our DFT code. These values leave out spin–orbit coupling, which hardly changes the ground state's gap. DD-RSH-CAM's share of exact exchange falls from 100% at short range to 46% at long range, which is the inverse of the crystal's electronic permittivity, and is half way between at 0.3 Å.", "In our tests on seven alkali halides, DD-RSH-CAM's gap was within 0.45 eV of the measured one in five, and 0.8 and 1.3 eV too wide in the two fluorides. So this gap may be too wide, and levels may lie nearer one edge or both than is given.", "The remaining notes are on the crystal's structure and ground state.", "The gap of a halide in r²SCAN is typically 25 to 35% too narrow, by our tests."], "caution": "Some of these results are doubtful; see the notes after them.", "values": {"host_band_gap_eV": 12.0, "stable_charges": [1, 0, -1], "transition_levels": [{"charges": "+1/0", "above_valence_band_eV": 8.21, "below_conduction_band_eV": 3.79}, {"charges": "0/-1", "above_valence_band_eV": 8.54, "below_conduction_band_eV": 3.46}]}, "structure": {"cell": {"a": 8.868, "b": 5.563, "c": 11.966, "beta": 117.62}, "sites": [["Y", "4e", 0.1866, 0.2416, 0.2654], ["Sn", "4e", 0.2719, 0.7433, 0.0431], ["F", "4e", 0.0226, 0.7415, 0.9462], ["F", "4e", 0.0327, 0.5864, 0.7332], ["F", "4e", 0.2558, 0.5448, 0.1741], ["F", "4e", 0.2723, 0.0252, 0.1426], ["F", "4e", 0.2782, 0.055, 0.4553], ["F", "4e", 0.2908, 0.5492, 0.4171], ["F", "4e", 0.479, 0.2268, 0.3605]], "relaxed_in": "r²SCAN", "starting_structure": "a calculated one from the Materials Project"}, "ground_state": {"method": "r²SCAN", "program": "our DFT code", "energy_above_hull_meV_per_atom": 0, "magnetic_order": "none"}, "notes_on_the_results": {"notes": ["Charges from +1 to −1 were calculated, in a supercell of 72 atoms whose images lie 10.5 Å apart. There, at one mean-value k-point, away from Γ, VASP relaxed nine defect structures with PBEsol, and then, with r²SCAN, the best at each charge that the defect held. A relaxation stops, often at its first step in the second functional, once it is predicted to gain under 4 meV more in the first or 8 meV in the second, and that gain is counted. One that runs out of steps may have up to 50 meV left. The size correction (after Kumagai and Oba) uses a static permittivity of 5.8 to 6.6 by axis. Of three sites it is on the one that is lowest at a charge of +1, by 0.13 and 0.16 eV in PBEsol. Its other charges were started only there, and on another site its levels may differ. Of the seven sites that F has, only three were calculated.", "As the Fermi level rises through the gap, the defect's charge goes from +1 to 0, then −1. (+1/0) lies 8.21 eV above the valence-band top and 3.79 eV below the conduction-band bottom. (0/−1) lies 8.54 eV above the valence-band top and 3.46 eV below the conduction-band bottom.", "Counting from the valence-band top, the study from r²SCAN's energies, in HSE06's gap of 7.7 eV, has (+1/0) at 5.07 eV; (0/−1) at 5.28 eV. That puts (+1/0) 2.60 eV and (0/−1) 2.38 eV below HSE06's conduction-band bottom.", "At a charge of +1, its nearest Sn (at first 1.96 Å away) moves about 0.55 Å outwards, and its nearest Y (at first 2.30 Å away) moves about 0.15 Å outwards. At a charge of 0, with one unpaired electron and 63% of the atoms' spin on one Sn, its nearest Sn (at first 1.96 Å away) moves about 0.1 Å inwards, and its nearest Y (at first 2.30 Å away) moves about 0.1 Å outwards. At a charge of −1, its nearest Sn (at first 1.96 Å away) moves about 0.4 Å inwards, and its nearest Y (at first 2.30 Å away) moves about 0.05 Å outwards.", "At a charge of 0, DD-RSH-CAM leaves a force of 1.3 eV/Å, net of any in the perfect cell, on an atom, so that state might gain up to some tenths of an eV by relaxing."]}, "run_times": {"this_property": ["Our DFT code, r²SCAN DFPT permittivity and Born charges with their ground state (36 atoms, 24 k-points, further k-points of its own for the field's response): 40 s on 16 vCPUs (AMD EPYC).", "Our DFT code, RPA@r²SCAN dielectric matrix at one q-point with its ground state (36 atoms, 2 k-points, 2,182 empty bands, 100 eV screening cutoff): 4.5 min on 16 vCPUs (Intel Xeon).", "Our DFT code, DD-RSH-CAM single point (36 atoms, 12 k-points): 2.3 min on 16 vCPUs (Intel Xeon).", "Our DFT code, r²SCAN single point (36 atoms, 24 k-points): 19 s on 4 vCPUs (Intel Xeon).", "Our DFT code, HSE06 single point (36 atoms, 12 k-points): 1.7 min on 16 vCPUs (Intel Xeon).", "Our DFT code, r²SCAN single point with band energies (36 atoms, 48 k-points, bands at 4 k-points): 18 s on 16 vCPUs (Intel Xeon).", "Our DFT code, r²SCAN DFPT Γ-point phonons, permittivity and Born charges with their ground state (36 atoms, 24 k-points, further k-points of its own for the field's response): 2.0 min on 16 vCPUs (AMD EPYC).", "pydefect, finite-size charge corrections, 10 runs: 2 to 3 s each on 4 vCPUs, summing to 23 s.", "Its runs, timed or not, include those on the perfect crystal, and the semilocal search for the defect's structures."]}}